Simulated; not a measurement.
{"formula": "V2O3F", "space_group": "C2", "property": "a calculation that gave no result", "of": {"calculation": "magnetocrystalline anisotropy", "settings": {"functional": "r2SCAN", "self-consistent": false}}, "method": {"name": "magnetocrystalline anisotropy, for the crystal as relaxed in r²SCAN+U (U = 1 eV on V)", "program": "dft"}, "notes": ["The remaining notes are on the crystal's structure and ground state.", "In our tests on oxides, the gap in r²SCAN with a U missed measured ones by 0.5 eV on average, and was about as often too wide as too narrow.", "r²SCAN+U can choose the wrong magnetic order, or give one to a crystal that really has none."], "structure": {"cell": {"a": 8.655, "b": 6.742, "c": 6.953, "beta": 111.36}, "sites": [["V", "2a", 0, 0, 0], ["V", "2b", 0, 0.9524, 0.5], ["V", "4c", 0.1664, 0.4084, 0.6672], ["V", "4c", 0.1668, 0.4555, 0.1667], ["O", "2a", 0, 0.2595, 0], ["O", "4c", 0.0648, 0.4544, 0.371], ["O", "4c", 0.1017, 0.949, 0.295], ["O", "4c", 0.1642, 0.1484, 0.6661], ["O", "4c", 0.2309, 0.9543, 0.0376], ["F", "2a", 0, 0.6561, 0], ["F", "4c", 0.1685, 0.7511, 0.6662]], "relaxed_in": "r²SCAN+U (U = 1 eV on V)", "starting_structure": "a calculated one from the Materials Project"}, "ground_state": {"method": "r²SCAN+U", "program": "dft", "energy_above_hull_meV_per_atom": 2, "magnetic_order": "ferromagnetic"}, "notes_on_the_results": {"notes": ["The anisotropy is not settled, since the spins' response to spin–orbit coupling comes out unstable. An unstable response may be the method's fault, or the calculated collinear order may be no minimum."]}, "run_times": {"this_calculation": ["r²SCAN single point with force-theorem magnetic anisotropy, stopped by an error, 3 runs (18 atoms, 100 k-points, spin-polarised): 66 to 92 s each on 16 vCPUs, summing to 4.1 min."]}}